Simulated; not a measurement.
{"material": "amorphous SiO₂/largely crystalline HfO₂ with an oxide layer of 75% Sc and 25% Al", "family": "dipole layers between amorphous silica and largely crystalline hafnia", "design": {"dopant": "Sc", "codopant": "Al", "share": 25}, "added_cations_1e14_per_cm2": {"Al": 1.81, "Sc": 5.44}, "method": "Learned potentials made this structure. NEP89 quenched the two films, and PET-MAD relaxed them, and then, with every mass set to 25 u, melted the middle of the stack at 5000 K, held it at 3200 K for 4.5 ps, cooled it to 1400 K in 9 ps and then to 100 K, and relaxed it. r²SCAN at 500 eV (PAW, Γ point, dipole correction) then relaxed it for up to 12 steps, towards 0.12 eV/Å. Atoms tagged 0 stayed where the potentials put them, and those tagged 2 moved as one body. The undoped stacks' and crystalline oxides' values were calculated beforehand in the DFT code, with the same PAW files. A threshold shift is the vacuum step of a blank, which is the same stack with a layer of HfO₂, less this stack's.", "check_against_measurements": "This method missed its check: for six elements, differences between mean shifts were 0.32 V off, where 0.25 was allowed and predicting no change gives 0.44. That supports a large change's direction, and not its size. The other quantities are unchecked. Measured with Al alone, in other stacks: +40 mV for each 10¹⁴/cm² (Suarez-Segovia et al., IEEE Electron Device Letters), and +0.12 V for 0.56 nm of its oxide (Zheng et al., IEEE Transactions on Electron Devices, 2022). Measured with Sc alone, in other stacks: −0.05 V for a whole film of its oxide, with fixed charge taken out (Adachi et al., ECS Transactions 11(4), 157, 2007).", "limits": "There is no silicon channel, gate metal or fixed charge, and the layer was put at the interface by hand. The potentials have no explicit long-range electrostatics. PET-MAD's energies favour large dipoles more than r²SCAN's do, so it probably exaggerates differences between layers. The slab's free faces can set its gap. The melt's height is fixed by an assumed volume for each oxide, which the added thickness mostly repeats.", "note": "This is one small glass. Its step scatters from glass to glass by 0.6 to 1.2 V, depending on the layer, so only the mean of many is a prediction. A state's shares are as the DFT code divides it among the atoms, and another division would give other shares.", "zero_of_the_shifts": "The blank only adds HfO₂ to HfO₂, which should shift nothing, yet its vacuum step lies 0.26 ± 0.05 V from that of the stack with no layer, for an unknown cause. So the zero of these shifts is unsure by about that much, and those from the blank were mostly more negative than the measured ones. This layer's mean shift is negative from the blank and positive from the stack with no layer, so the calculation doesn't show which way it moves a threshold.", "threshold_shift_of_all_cells_V": {"mean": -0.063, "standard_error": 0.067, "cells": 127, "mean_from_the_stack_with_no_layer": 0.198}, "r2SCAN": {"vacuum_step_hafnia_less_silica_eV": -1.488, "slab_gap_eV": 4.389, "highest_filled_state_shares": {"O": 0.95, "Si": 0.0, "Hf": 0.05, "Sc": 0.0, "Al": 0.0}, "lowest_empty_state_shares": {"O": 0.39, "Si": 0.0, "Hf": 0.57, "Sc": 0.04, "Al": 0.0}, "threshold_shift_V": 0.071, "largest_force_left_eV_per_angstrom": 0.118, "dopants": {"Al": {"effective_coordination_number": 3.91, "oxygen_bond_angstrom": 1.766, "share_of_its_oxygens_on_Si": 0.5, "share_of_its_oxygens_on_Hf": 0.38}, "Sc": {"effective_coordination_number": 4.78, "oxygen_bond_angstrom": 2.068, "share_of_its_oxygens_on_Si": 0.48, "share_of_its_oxygens_on_Hf": 0.57}}, "Si_O_Si_bridges": 41, "oxygens_on_one_Si": 14, "O_O_bonds": 0}, "structure_from_the_learned_potentials": {"cell_angstrom": [10.5, 10.5, 29.0], "elements": "O O O O O O Si O O O O O Si Si O O Si O O Si O O Si Si O O O Si O Si Si O O O O O Si O O O Si O O Si Si Si O Si Si Si Si Si O O Si Si O O O O O Si O O Si O O O O O O O Hf O Hf Hf O Hf Hf Hf O Hf O O O O O O O Hf Hf O Hf Hf O O O O Hf O O O Hf O O O O Hf O O O O O Hf O O O Hf Hf Hf O Hf O O O Hf Hf O O O O O O O O O O Hf Hf O O O Hf O O O O O O O Sc O O Sc Al Sc O O O O Al Sc Sc Sc", "tags": "11011101000011110100001111110101011001101010001011111001111110011000000121112121222212212121211121221121211211122111211112222122112212222121112211111111111111111111", "positions_angstrom": [[8.889, 4.022, 11.337], [3.925, 0.435, 10.945], [5.738, 10.232, 6.47], [4.923, 5.922, 13.448], [3.435, 4.483, 14.953], [4.64, 2.631, 9.596], [6.43, 6.566, 7.698], [1.706, 5.355, 11.859], [1.25, 0.537, 7.583], [0.655, 1.933, 5.463], [3.642, 8.702, 6.908], [6.142, 5.999, 9.22], [7.145, 0.341, 12.427], [4.941, 6.492, 10.162], [10.054, 1.322, 9.266], [3.969, 9.11, 12.686], [0.728, 7.141, 8.099], [2.183, 1.832, 9.673], [9.621, 7.134, 5.552], [8.644, 1.46, 8.437], [10.139, 5.967, 7.856], [3.02, 0.403, 5.79], [4.761, 5.416, 14.97], [1.393, 0.965, 14.468], [4.181, 5.126, 10.544], [2.093, 2.368, 14.1], [9.899, 6.477, 11.85], [4.776, 3.65, 10.86], [0.461, 9.756, 5.357], [6.193, 6.826, 12.895], [0.999, 1.764, 8.62], [4.675, 6.667, 16.048], [2.16, 6.698, 7.447], [0.946, 7.136, 9.756], [7.849, 1.661, 11.818], [4.944, 6.432, 6.984], [1.363, 0.512, 5.966], [7.798, 2.523, 9.336], [10.176, 8.557, 14.786], [7.773, 0.113, 8.211], [3.725, 1.305, 9.617], [8.379, 9.39, 6.041], [7.907, 2.696, 15.745], [7.14, 9.61, 7.098], [4.124, 10.233, 6.847], [3.674, 7.267, 7.619], [5.666, 0.686, 13.138], [10.28, 2.947, 6.447], [0.964, 6.694, 11.351], [8.977, 5.248, 12.385], [2.456, 8.886, 13.211], [7.726, 2.973, 10.887], [6.972, 1.379, 18.078], [0.056, 8.493, 7.504], [9.87, 8.713, 6.051], [4.899, 10.241, 12.01], [10.268, 1.158, 14.576], [1.614, 7.942, 12.219], [6.351, 3.754, 11.18], [7.541, 5.914, 12.736], [1.915, 0.599, 15.976], [9.252, 5.818, 6.5], [8.962, 2.128, 6.985], [5.602, 7.234, 11.429], [6.456, 3.192, 16.223], [9.746, 4.379, 5.856], [3.961, 7.389, 9.214], [6.796, 8.162, 7.761], [7.65, 5.815, 6.906], [4.055, 0.388, 8.341], [0.745, 3.134, 7.763], [6.359, 9.882, 11.31], [5.073, 6.622, 22.112], [3.113, 6.396, 18.18], [5.269, 0.279, 17.8], [8.541, 5.813, 18.018], [5.072, 2.738, 23.586], [6.747, 8.189, 19.511], [3.322, 4.034, 23.216], [1.531, 0.307, 18.156], [1.573, 2.738, 23.588], [6.824, 9.285, 23.213], [10.323, 0.255, 21.827], [6.823, 2.784, 21.631], [6.638, 6.636, 18.194], [5.075, 7.99, 23.584], [5.072, 10.43, 23.638], [3.477, 3.971, 17.715], [3.321, 2.783, 21.631], [1.479, 5.149, 17.446], [3.323, 9.284, 23.213], [4.863, 9.35, 19.242], [6.82, 4.034, 23.216], [10.268, 2.85, 19.554], [3.359, 1.293, 17.985], [1.23, 4.149, 19.192], [3.323, 0.256, 21.824], [5.207, 2.124, 16.281], [8.571, 6.62, 22.114], [10.326, 8.034, 21.627], [10.439, 6.679, 18.116], [8.548, 1.628, 20.014], [10.323, 9.282, 23.215], [1.618, 1.646, 19.902], [3.324, 5.506, 21.827], [9.586, 4.802, 16.589], [5.094, 1.623, 19.873], [1.572, 6.62, 22.111], [10.487, 9.411, 17.696], [1.078, 6.403, 15.813], [10.292, 1.475, 18.017], [8.573, 7.989, 23.585], [8.572, 10.431, 23.643], [6.868, 2.867, 19.492], [1.229, 3.44, 16.389], [1.687, 10.314, 13.37], [10.324, 2.782, 21.634], [8.636, 0.114, 18.042], [10.392, 8.141, 19.531], [3.416, 2.805, 19.469], [8.658, 9.363, 19.616], [5.074, 1.371, 22.113], [3.324, 8.033, 21.629], [1.572, 5.18, 23.639], [5.072, 5.18, 23.64], [4.931, 5.497, 18.355], [1.573, 1.37, 22.115], [8.574, 2.739, 23.588], [8.649, 4.086, 19.232], [5.061, 4.132, 19.792], [8.569, 5.18, 23.642], [6.821, 5.506, 21.826], [1.535, 6.973, 20.105], [6.826, 8.034, 21.628], [1.572, 7.988, 23.582], [6.825, 0.258, 21.826], [1.574, 10.429, 23.641], [3.168, 8.051, 19.454], [10.322, 4.034, 23.218], [5.095, 9.54, 16.164], [4.97, 6.887, 19.978], [8.553, 6.877, 19.904], [8.575, 1.371, 22.117], [10.32, 5.506, 21.828], [6.49, 7.935, 14.004], [2.663, 8.346, 14.754], [8.349, 10.158, 16.038], [8.229, 10.08, 13.284], [6.925, 9.353, 17.859], [6.032, 4.487, 15.309], [9.688, 6.413, 15.086], [3.938, 3.119, 12.106], [8.261, 7.05, 16.285], [7.008, 8.603, 15.814], [3.875, 8.308, 16.047], [2.629, 4.093, 13.055], [9.595, 4.72, 13.839], [1.621, 9.46, 19.652], [6.535, 4.018, 17.696], [2.754, 8.837, 17.394], [9.329, 10.115, 14.582], [1.037, 8.338, 16.2], [3.097, 2.648, 16.069], [9.765, 3.222, 15.387]]}, "structure_after_r2SCAN": {"cell_angstrom": [10.5, 10.5, 29.0], "elements": "O O O O O O Si O O O O O Si Si O O Si O O Si O O Si Si O O O Si O Si Si O O O O O Si O O O Si O O Si Si Si O Si Si Si Si Si O O Si Si O O O O O Si O O Si O O O O O O O Hf O Hf Hf O Hf Hf Hf O Hf O O O O O O O Hf Hf O Hf Hf O O O O Hf O O O Hf O O O O Hf O O O O O Hf O O O Hf Hf Hf O Hf O O O Hf Hf O O O O O O O O O O Hf Hf O O O Hf O O O O O O O Sc O O Sc Al Sc O O O O Al Sc Sc Sc", "tags": "11011101000011110100001111110101011001101010001011111001111110011000000121112121222212212121211121221121211211122111211112222122112212222121112211111111111111111111", "positions_angstrom": [[8.787, 4.013, 11.279], [3.726, 0.421, 10.944], [5.738, 10.232, 6.47], [4.8, 5.892, 13.369], [3.118, 4.41, 14.741], [4.637, 2.598, 9.628], [6.43, 6.566, 7.698], [1.514, 5.178, 11.709], [1.25, 0.537, 7.583], [0.655, 1.933, 5.463], [3.642, 8.702, 6.908], [6.142, 5.999, 9.22], [6.982, 0.307, 12.264], [4.921, 6.472, 10.144], [10.049, 1.331, 9.269], [3.825, 9.078, 12.658], [0.728, 7.141, 8.099], [2.175, 1.893, 9.657], [9.621, 7.134, 5.552], [8.644, 1.46, 8.437], [10.139, 5.967, 7.856], [3.02, 0.403, 5.79], [4.469, 5.313, 14.826], [1.052, 0.762, 14.37], [4.123, 5.122, 10.498], [1.87, 2.124, 14.079], [9.789, 6.441, 11.783], [4.696, 3.654, 10.869], [0.461, 9.756, 5.357], [6.085, 6.794, 12.883], [0.999, 1.764, 8.62], [4.321, 6.505, 15.964], [2.16, 6.698, 7.447], [0.905, 7.119, 9.734], [7.705, 1.639, 11.716], [4.944, 6.432, 6.984], [1.363, 0.512, 5.966], [7.756, 2.539, 9.281], [9.789, 8.465, 14.655], [7.773, 0.113, 8.211], [3.689, 1.3, 9.609], [8.379, 9.39, 6.041], [7.587, 2.58, 15.672], [7.14, 9.61, 7.098], [4.124, 10.233, 6.847], [3.674, 7.267, 7.619], [5.546, 0.647, 13.057], [10.28, 2.947, 6.447], [0.855, 6.586, 11.28], [8.877, 5.22, 12.341], [2.306, 8.787, 13.125], [7.619, 2.977, 10.826], [6.568, 1.267, 17.968], [0.056, 8.493, 7.504], [9.87, 8.713, 6.051], [4.735, 10.212, 11.96], [9.943, 1.062, 14.413], [1.56, 7.768, 12.155], [6.269, 3.776, 11.191], [7.475, 5.918, 12.8], [1.359, 0.188, 15.869], [9.252, 5.818, 6.5], [8.962, 2.128, 6.985], [5.57, 7.223, 11.407], [6.126, 3.064, 16.13], [9.746, 4.379, 5.856], [3.961, 7.389, 9.214], [6.796, 8.162, 7.761], [7.65, 5.815, 6.906], [4.055, 0.388, 8.341], [0.745, 3.134, 7.763], [6.145, 9.895, 11.154], [4.624, 6.469, 21.993], [2.698, 6.263, 18.072], [4.85, 0.177, 17.743], [8.078, 5.626, 17.919], [4.623, 2.585, 23.466], [6.335, 8.05, 19.407], [2.873, 3.881, 23.096], [1.118, 0.155, 18.088], [1.124, 2.586, 23.469], [6.375, 9.132, 23.094], [9.874, 0.102, 21.708], [6.373, 2.632, 21.512], [6.196, 6.548, 18.045], [4.626, 7.837, 23.464], [4.623, 10.278, 23.518], [3.119, 3.872, 17.574], [2.872, 2.63, 21.511], [1.022, 5.083, 17.366], [2.874, 9.132, 23.094], [4.449, 9.214, 19.157], [6.371, 3.881, 23.096], [9.855, 2.702, 19.446], [2.889, 1.216, 17.808], [0.923, 3.911, 19.077], [2.874, 0.104, 21.704], [4.854, 2.025, 16.194], [8.121, 6.468, 21.994], [9.877, 7.882, 21.508], [9.975, 6.354, 18.188], [8.136, 1.456, 19.89], [9.874, 9.129, 23.095], [1.188, 1.466, 19.81], [2.875, 5.354, 21.707], [9.238, 4.696, 16.497], [4.646, 1.472, 19.714], [1.123, 6.468, 21.992], [10.087, 9.218, 17.612], [0.684, 6.46, 15.858], [9.896, 1.34, 17.899], [8.124, 7.836, 23.465], [8.123, 10.278, 23.523], [6.435, 2.724, 19.381], [0.889, 3.368, 16.245], [1.424, 10.154, 13.248], [9.874, 2.629, 21.514], [8.242, -0.01, 17.973], [9.969, 7.959, 19.413], [2.936, 2.717, 19.329], [8.258, 9.203, 19.522], [4.625, 1.218, 21.993], [2.875, 7.881, 21.509], [1.123, 5.027, 23.519], [4.623, 5.028, 23.521], [4.519, 5.376, 18.24], [1.123, 1.218, 21.996], [8.125, 2.587, 23.469], [8.245, 3.916, 19.154], [4.631, 3.982, 19.668], [8.12, 5.027, 23.522], [6.372, 5.354, 21.706], [1.126, 6.813, 19.99], [6.377, 7.882, 21.508], [1.123, 7.836, 23.463], [6.376, 0.106, 21.706], [1.124, 10.277, 23.521], [2.751, 7.91, 19.348], [9.872, 3.882, 23.098], [4.718, 9.401, 16.12], [4.549, 6.738, 19.867], [8.058, 6.719, 19.798], [8.126, 1.219, 21.997], [9.871, 5.354, 21.708], [6.313, 7.929, 13.973], [2.424, 8.22, 14.656], [7.985, 10.062, 15.935], [8.059, 9.975, 13.044], [6.528, 9.278, 17.806], [5.696, 4.349, 15.213], [9.35, 6.38, 15.038], [3.818, 3.117, 12.089], [7.941, 6.964, 16.271], [6.659, 8.499, 15.826], [3.534, 8.143, 16.014], [2.295, 3.85, 12.923], [9.488, 4.648, 13.773], [1.195, 9.301, 19.566], [6.19, 3.917, 17.598], [2.394, 8.698, 17.331], [8.958, 10.033, 14.473], [0.73, 8.452, 15.982], [2.799, 2.636, 15.96], [9.46, 3.128, 15.294]]}, "run_times": ["melt and quench of 2 cells with the learned potential PET-MAD, 64 runs (164 atoms): 2,057 to 5,938 s each on 4 vCPUs (AMD EPYC, Intel Xeon).", "r²SCAN relaxation, 128 runs (164 atoms): 103 to 852 s each on 16 vCPUs (AMD EPYC, Intel Xeon).", "HSE06 single point, 4 runs (164 atoms): 403 to 654 s each on 16 vCPUs (AMD EPYC)."]}